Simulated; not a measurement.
{"formula": "Sr2FeSnO6", "space_group": "P4/mmm", "property": "plasma frequency and Fermi velocity", "method": {"name": "r²SCAN+U (U = 2.5 eV on Fe)", "program": "The DFT code and BoltzTraP2 26.3.1", "known_error": "In our tests on 28 metals, its plasma frequencies missed the measured ones by 13% in the median and were mostly too high, most of all in the magnets Fe and FeSn, at 1.7 and 2.6 times the measured."}, "notes": ["BoltzTraP2 interpolated the bands from 415 irreducible k-points. The sums over the Fermi surface are at 300 K, without spin–orbit coupling. The plasma frequency is Drude's, unscreened. All electrons are taken to have one mean free path λ, which isn't calculated. Correlations that make electrons heavier are left out.", "These figures depend on the U, and this method can leave a real Mott insulator metallic.", "These are the figures of the magnetic order that is given, and can change much with that order.", "The remaining notes are on the crystal's structure and ground state.", "r²SCAN+U can choose the wrong magnetic order, or give one to a crystal that really has none."], "caution": "The crystal's structure or ground state is in some doubt; see the notes after the results.", "values": {"plasma_frequency_eV": 2.3, "rms_fermi_velocity_1e5_m_per_s": 4.17, "resistivity_times_mean_free_path_1e-16_ohm_m2": 43.6, "lowest_plasma_frequency_eV": 2.06, "highest_plasma_frequency_eV": 2.72, "resistivity_times_mean_free_path_along_best_axis_1e-16_ohm_m2": 38.4, "resistivity_times_mean_free_path_along_worst_axis_1e-16_ohm_m2": 46.8, "spin_polarisation_of_current_percent": 100}, "structure": {"cell": {"a": 5.595, "c": 3.982}, "sites": [["Sr", "2e", 0, 0.5, 0.5], ["Fe", "1a", 0, 0, 0], ["Sn", "1c", 0.5, 0.5, 0], ["O", "1b", 0, 0, 0.5], ["O", "1d", 0.5, 0.5, 0.5], ["O", "4j", 0.2433, 0.2433, 0]], "relaxed_in": "r²SCAN+U (U = 2.5 eV on Fe)", "starting_structure": "a calculated one from the Alexandria database"}, "ground_state": {"method": "r²SCAN+U", "program": "dft", "energy_above_hull_meV_per_atom": 60, "magnetic_order": "ferromagnetic"}, "notes_on_the_results": {"notes": ["The plasma frequency is 2.06 eV in the ab plane and 2.72 along c, with a root mean square of 2.30.", "The resistivity times λ is 46.8 × 10⁻¹⁶ Ω m² in the ab plane and 38.4 along c, with a harmonic mean of 43.6.", "The mean plasma frequency is 2.30 eV for the majority spin and 0.01 eV for the minority spin, which add in squares. In these sums the two spins have 0.15 and 0.00 states per eV and atom. With one relaxation time, the current's spin polarisation is 100%, in favour of the majority spin.", "The remaining notes are on the crystal's structure and ground state.", "Another structure of this formula, one from the Materials Project in space group Cmmm, lies 19 meV per atom below the crystal.", "The Fe ions lie on a symmetry axis and, by a rough count from the net moment, may have their d level partly filled, and no run started from a Jahn–Teller distortion that alternates from ion to ion. So r²SCAN+U could have missed a gap that needs such a distortion, or an order of the orbitals or charges.", "The crystal comes out as a metal with its U, which suits insulators: a U favours moments, and an order of charges or orbitals that would open a gap can be missed."]}, "run_times": {"this_property": ["r²SCAN+U single point with band energies, 5 runs (10 atoms, 896 k-points, spin-polarised): from 13 s (bands at 70 k-points) to 29 s (bands at 320 k-points) on 16 vCPUs (AMD EPYC), summing to 98 s.", "BoltzTraP2, band interpolation and Boltzmann transport, 3 runs (10 atoms, 8 bands): from 6 s (70 irreducible k-points) to 6 s (415 irreducible k-points) on 4 vCPUs (AMD EPYC), summing to 18 s.", "Together these used 27 vCPU-minutes."]}}